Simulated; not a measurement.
{"film": "amorphous In–Ga oxide (In:Ga = 1:5)", "defect": "one H in an oxygen vacancy", "method": "Plane-wave PAW DFT in VASP 6.6.1, with the potentials In_d, Ga_d_GW, Zn, O and H, at 450 eV, in a periodic amorphous cell of about 72 metal atoms, made self-consistent at the one k-point (¼, ¼, ¼). Each run begins with a rough one in PBEsol, which in a charged cell gives a BRMIX warning, as it starts from neutral atoms. Every run is a single point at a structure that r²SCAN relaxed in our DFT code, in a cell that a learned potential had quenched. A defect's structure is a minimum from a search about one site. It needn't be the lowest there, nor its charge the stable one. The cell has one defect for about 100 O, and a uniform background cancels any charge. Its O are matched to the perfect film's by the least movement, which also names any vacant site, and a distance from the defect is from the nearest of that site and its H. r²SCAN and LAK are meta-GGAs, and HSE06 is a screened hybrid. A hyperfine coupling, as ESR or ENDOR sees it, is between the cell's one unpaired electron and a nucleus, with the atoms at rest, scalar relativity and no spin–orbit coupling. It has an isotropic (Fermi contact) part and a dipolar one, and its principal values include both. The core's polarisation is included for O, and left out for the metals. The nuclear g-factors are 5.586 for ¹H, −0.758 for ¹⁷O, 1.231 for ¹¹⁵In, 1.344 for ⁶⁹Ga and 0.350 for ⁶⁷Zn, from PySCF's table. An atom's spin is that within its own sphere, so the atoms' spins add up to less than one, and H's small sphere holds only about 37% of a neutral H atom's. The spread is the share of the atoms over which the spin lies, by the participation ratio of their spins' sizes. The pattern's standard deviation is that in field of all the ESR lines together, resolved splittings included, from the couplings of all the cell's In, Ga and H, taken as those isotopes, over all directions, at a g of 2 and in a much greater field. It isn't one line's width, and where one nucleus gives most of it, ESR may see separate lines. In, Ga and Zn count as bonded to O within 2.65, 2.35 and 2.5 Å, and to H within 2.45, 2.2 and 2.25, and H to O within 1.3.", "film's_making": "The film is modelled by 8 cubic, periodic and stoichiometric cells of 180 atoms, with no surface and no hydrogen of their own. A learned potential cooled each from a melt, at 10 K/ps from 1,900 to 700 K, at no pressure. r²SCAN relaxed the cells to zero pressure, though a cube keeps a shear stress of about 1 GPa, and aged them: it put a vacancy (neutral, and +2) or a proton at each O, or a hydride beside each metal atom, relaxed, undid that and relaxed again, and kept any form that was over 0.04 eV lower with no O–O or metal–metal bond. A wider search can still find lower ones. A sputtered or ALD film isn't made so, and its structure may differ.", "known_errors": "Such a form is almost never the stable one, and many sites have none. Of about 2,100, 99% lay over the mean of the two neighbouring charges in HSE06, and a neutral H atom by 1.7 to 3.2 eV. In eight small radicals in r²SCAN, each element's largest principal values were on average within 3% of those of PySCF with all electrons. In another, whose spin lies in a p orbital of O, r²SCAN's isotropic part there was 50% too large, and HSE06's 4%. At a Zn with spin in its d shell, the core's term that is left out can exceed the isotropic coupling. In six defects' cells in r²SCAN, four k-points moved the largest isotropic coupling by at most 3%, though in three the gap closed, so a larger cell, which wasn't tried, might not hold the electron so. LAK's and HSE06's values are at r²SCAN's structure, and would differ at their own. No second code has repeated a film.", "lab_check": "Against the largest principal values at ten nuclei, of interstitial Zn in ZnSe, H in CaF₂, muonium in MgO and the radicals ZnH, GaO and InO, HSE06's median miss was 5%, with eight within 30%, which passes our bars of 15% and three quarters. r²SCAN's was 5%, and LAK's 6%. But the only Ga and In among them, in GaO and InO, were 46 and 68% too small in HSE06, 30 and 44% in r²SCAN, and 10 and 12% in LAK. We found no measured coupling of a vacancy, or in a film.", "series": "Hyperfine couplings: single H atoms in oxygen vacancies in amorphous In–Ga oxide (In:Ga = 1:5)", "cell": {"name": "cell 7, site 94", "atoms_with_no_defect": "In12 Ga60 O108", "side_Å": 12.94, "film's_density_g/cm³": 5.5}, "charge": "0", "hydrogen_is": "H on metal", "metals_about_the_vacant_site_in_the_perfect_film": "Ga3", "atoms_within_4_Å_of_the_defect_or_described_below,_by_their_numbers_in_this_cell,_xyz_in_Å": "the vacant site: 0.73 0.02 0.62; H 179: 0.00 0.00 0.00; Ga 37: -0.45 -1.38 -0.69; Ga 70: -0.22 1.75 1.31; O 158: 2.89 0.47 -0.32; Ga 16: 3.03 0.60 1.49; O 156: 1.70 1.46 2.49; O 73: -0.89 0.55 2.55; O 94: -1.85 1.82 0.30; O 163: 0.97 2.58 0.03; O 133: 1.20 -2.37 -0.64; O 177: 0.15 -0.99 -2.56; O 89: -2.35 -1.26 -0.94; O 84: -1.29 -2.21 1.26; Ga 28: 0.30 -0.05 3.78; Ga 40: 0.17 0.73 -3.19; In 11: 2.79 -1.06 -1.82; O 97: 1.46 -2.88 2.21; O 129: 3.48 -1.01 2.39; O 81: -0.73 2.27 -2.63; Ga 29: -1.73 2.88 -1.16; In 9: 2.58 2.40 -1.30; Ga 12: 2.47 -3.14 0.57; O 115: 2.01 1.00 -2.93; In 10: -2.43 -1.00 2.67; O 125: -1.15 -3.36 -1.29; Ga 47: -0.31 -3.08 2.59; O 87: 3.80 -2.21 -0.34; O 102: -0.38 3.42 2.21; O 164: -0.71 -1.78 3.82; Ga 20: -2.73 -2.84 0.17; Ga 55: 2.44 -2.13 3.60; In 1: 0.65 4.22 6.05; O 103: -0.31 -0.06 5.56", "electrons": "one more than O²⁻, OH⁻, H⁻ and H₂ need", "spin's_spread": {"r²SCAN": 0.031, "LAK": 0.031, "HSE06": 0.028}, "atom_with_the_most_spin_in_its_sphere": {"r²SCAN": "Ga 28", "LAK": "Ga 28", "HSE06": "Ga 28"}, "nuclei,_which_are_any_H_and_the_atoms_with_the_most_spin_or_contact_density": [{"nucleus": "¹H of atom 179", "neighbours_(and_how_many_O_each_metal_has)": "Ga at 1.61 Å (5 O); nearest O at 2.61 and 2.73 Å", "spin_in_s,_p_and_d": {"r²SCAN": "0.001 0.000 0.000", "LAK": "0.001 0.000 0.000", "HSE06": "0.001 0.000 0.000"}, "isotropic_coupling_MHz": {"r²SCAN": 3.9, "LAK": 3.1, "HSE06": 2.7}, "principal_values_MHz": {"r²SCAN": [2.9, 3.0, 5.7], "LAK": [2.2, 2.2, 5.0], "HSE06": [1.7, 1.7, 4.7]}}, {"nucleus": "⁶⁹Ga of atom 28", "neighbours": "O at 1.81, 1.88 and 2.00 Å; nearest metal Ga at 2.81 Å", "from_the_defect_Å": 3.19, "in_the_perfect_film": "O at 1.82, 1.83, 1.87 and 1.90 Å; nearest metal Ga at 2.87 Å", "moved_from_there_Å": 1.86, "spin_in_s,_p_and_d": {"r²SCAN": "0.136 0.113 0.004", "LAK": "0.140 0.113 0.003", "HSE06": "0.142 0.115 0.007"}, "isotropic_coupling_MHz": {"r²SCAN": 2665, "LAK": 2766, "HSE06": 2750}, "principal_values_MHz": {"r²SCAN": [2595, 2598, 2802], "LAK": [2691, 2694, 2912], "HSE06": [2677, 2680, 2893]}}, {"nucleus": "¹⁷O of atom 156", "neighbours_(and_how_many_O_each_metal_has)": "Ga at 1.87 Å (4 O), Ga at 1.87 Å (4 O), Ga at 2.27 Å (5 O)", "from_the_defect_Å": 2.55, "in_the_perfect_film": "Ga at 1.82 Å (4 O), Ga at 1.89 Å (5 O), Ga at 1.97 Å (6 O)", "moved_from_there_Å": 0.3, "spin_in_s,_p_and_d": {"r²SCAN": "0.009 0.061 0.000", "LAK": "0.009 0.065 0.000", "HSE06": "0.009 0.058 0.000"}, "isotropic_coupling_MHz": {"r²SCAN": -78, "LAK": -80, "HSE06": -77}, "principal_values_MHz": {"r²SCAN": [-66, -66, -103], "LAK": [-67, -68, -105], "HSE06": [-65, -65, -101]}}, {"nucleus": "¹⁷O of atom 103", "neighbours_(and_how_many_O_each_metal_has)": "Ga at 1.85 Å (5 O), Ga at 1.87 Å (5 O), Ga at 1.88 Å (3 O)", "from_the_defect_Å": 5.05, "in_the_perfect_film": "Ga at 1.87 Å (4 O), Ga at 1.88 Å (5 O), Ga at 1.91 Å (5 O)", "moved_from_there_Å": 0.35, "spin_in_s,_p_and_d": {"r²SCAN": "0.003 0.051 0.000", "LAK": "0.003 0.052 0.000", "HSE06": "0.004 0.051 0.000"}, "isotropic_coupling_MHz": {"r²SCAN": -29.0, "LAK": -30.4, "HSE06": -28.0}, "principal_values_MHz": {"r²SCAN": [-18.2, -18.5, -50.3], "LAK": [-20.0, -20.2, -51.1], "HSE06": [-17.2, -17.4, -49.6]}}, {"nucleus": "⁶⁹Ga of atom 55", "neighbours": "O at 1.82, 1.86, 1.87 and 1.94 Å; nearest metal Ga at 2.99 Å", "from_the_defect_Å": 4.05, "in_the_perfect_film": "O at 1.82, 1.83, 1.86 and 1.87 Å; nearest metal Ga at 2.97 Å", "moved_from_there_Å": 0.19, "spin_in_s,_p_and_d": {"r²SCAN": "0.013 0.018 0.010", "LAK": "0.011 0.016 0.011", "HSE06": "0.013 0.020 0.011"}, "isotropic_coupling_MHz": {"r²SCAN": 245, "LAK": 215, "HSE06": 232}, "principal_values_MHz": {"r²SCAN": [226, 230, 278], "LAK": [196, 198, 251], "HSE06": [214, 217, 266]}}, {"nucleus": "¹¹⁵In of atom 10", "neighbours": "O at 2.10, 2.15, 2.18, 2.18, 2.21 and 2.42 Å; nearest metal Ga at 2.98 Å", "from_the_defect_Å": 3.75, "in_the_perfect_film": "O at 2.03, 2.07, 2.10, 2.13 and 2.28 Å; nearest metal Ga at 2.88 Å", "moved_from_there_Å": 0.43, "spin_in_s,_p_and_d": {"r²SCAN": "0.002 0.000 0.000", "LAK": "0.002 0.000 0.000", "HSE06": "0.002 0.000 0.000"}, "isotropic_coupling_MHz": {"r²SCAN": 75.1, "LAK": 57.3, "HSE06": 63.9}, "principal_values_MHz": {"r²SCAN": [74.2, 74.7, 76.4], "LAK": [56.5, 56.9, 58.4], "HSE06": [63.0, 63.4, 65.4]}}, {"nucleus": "¹¹⁵In of atom 1", "neighbours": "O at 2.08, 2.09, 2.15, 2.23, 2.38 and 2.40 Å; nearest metal Ga at 2.96 Å", "from_the_defect_Å": 6.86, "in_the_perfect_film": "O at 2.10, 2.15, 2.20, 2.20, 2.31 and 2.43 Å; nearest metal Ga at 3.05 Å", "moved_from_there_Å": 0.09, "spin_in_s,_p_and_d": {"r²SCAN": "0.002 0.000 0.000", "LAK": "0.002 0.000 0.000", "HSE06": "0.002 0.000 0.000"}, "isotropic_coupling_MHz": {"r²SCAN": 53.3, "LAK": 41.7, "HSE06": 43.4}, "principal_values_MHz": {"r²SCAN": [52.6, 52.7, 54.4], "LAK": [41.1, 41.2, 43.0], "HSE06": [42.8, 42.9, 44.6]}}], "ESR_pattern's_standard_deviation_mT": {"whole": {"r²SCAN": 107.5, "LAK": 111.2, "HSE06": 110.6}, "without_the_nucleus_that_adds_most": {"r²SCAN": 14.5, "LAK": 11.9, "HSE06": 12.7}}, "run_times": ["r²SCAN single point with spin, and hyperfine couplings, in VASP (180 atoms): 1,655 s on 16 vCPUs (Intel Xeon).", "LAK single point with spin, and hyperfine couplings, in VASP (180 atoms): 1,924 s on 16 vCPUs (AMD EPYC).", "HSE06 single point with spin, and hyperfine couplings, in VASP (180 atoms): 4,112 s on 32 vCPUs (AMD EPYC)."]}